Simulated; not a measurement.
{"formula": "Ca4Cu5Ge3", "space_group": "Cm", "property": "relaxed structure and formation energy", "method": {"name": "r²SCAN", "program": "dft", "known_error": "On alloys and other crystals with few anions or none in our tests, it missed measured formation enthalpies by 0.05 eV per atom and volumes by 1.5% on average. Its competing phases and elements may have used any of our builds. Put on one zero, their energies agreed within 0.13 meV per atom in nine of ten, but about one magnetic run in fifty ended in another state."}, "notes": ["A learned potential took the relaxation's first steps, and DFT finished it. No distortion of lower symmetry was looked for, except any that an order of spins or orbitals brings, so the crystal may be unstable against one.", "The hull is built from a list of measured and predicted phases of these elements, in the same method. Most of those were relaxed by a learned potential and then loosely by DFT, which in a few left the potential's cell as it was.", "In our tests the cohesive energies of 22 transition metals missed by 0.4 eV per atom on average, and a compound carries its elements' errors in proportion.", "The states at the Fermi level are averaged over about 0.1 eV.", "A label such as Ca1 counts that element's sites, in the structure's order.", "The formation energy is relative to fcc Ca, fcc Cu and diamond Ge.", "Our list of phases has no other structure of this formula, so none was compared."], "structure": {"cell": {"a": 10.275, "b": 4.341, "c": 10.146, "beta": 92.51}, "sites": [["Ca", "2a", 0, 0, 0], ["Ca", "2a", 0.202, 0, 0.2873], ["Ca", "2a", 0.497, 0, 0.4903], ["Ca", "2a", 0.7007, 0, 0.7917], ["Cu", "2a", 0.2033, 0, 0.5831], ["Cu", "2a", 0.4083, 0, 0.7901], ["Cu", "2a", 0.4837, 0, 0.1883], ["Cu", "2a", 0.7178, 0, 0.0884], ["Cu", "2a", 0.9058, 0, 0.283], ["Ge", "2a", 0.2956, 0, 0.0055], ["Ge", "2a", 0.7949, 0, 0.5058], ["Ge", "2a", 0.9858, 0, 0.6965]], "relaxed_in": "r²SCAN", "before_relaxation": {"source": "a guess, made by putting other elements into another crystal's structure, and relaxing or resizing it with learned potentials", "space_group": "Cm", "cell": {"a": 10.305, "b": 4.324, "c": 10.199, "beta": 92.91}, "sites": [["Ca", "2a", 0, 0, 0], ["Ca", "2a", 0.2032, 0, 0.2857], ["Ca", "2a", 0.4999, 0, 0.4901], ["Ca", "2a", 0.7031, 0, 0.7909], ["Cu", "2a", 0.2074, 0, 0.5825], ["Cu", "2a", 0.4105, 0, 0.7871], ["Cu", "2a", 0.4821, 0, 0.1878], ["Cu", "2a", 0.7194, 0, 0.0855], ["Cu", "2a", 0.9057, 0, 0.2888], ["Ge", "2a", 0.2957, 0, 0.0025], ["Ge", "2a", 0.798, 0, 0.5075], ["Ge", "2a", 0.9899, 0, 0.6975]]}}, "values": {"formation_energy_eV_per_atom": -0.395, "energy_above_hull_meV_per_atom": 46, "cohesive_energy_eV_per_atom": 3.68, "band_gap_eV": 0.0, "states_at_fermi_level_per_eV_per_atom": 0.25, "unenhanced_sommerfeld_coefficient_mJ_per_K2_per_mol_of_atoms": 0.59, "density_g_per_cm3": 5.11, "volume_Å3_per_atom": 18.84, "magnetic_order": "none", "dimensions_of_bonding": 3, "is_polar": true, "nearest_neighbours_Å": {"Cu–Ge": 2.47, "Cu–Cu": 2.52, "Ca–Cu": 2.9, "Ca–Ge": 3.01}, "neighbours": {"Ca1": "8 Cu at 2.90 to 3.22 Å, 4 Ge (2 at 3.02, 1 at 3.03 and 1 at 3.08 Å) and 4 Ca (1 at 3.50, 1 at 3.65 and 2 at 3.72 Å)", "Ca2": "9 Cu at 2.97 to 3.25 Å, 3 Ge (1 at 3.06 and 2 at 3.22 Å) and 4 Ca (1 at 3.50, 1 at 3.59 and 2 at 3.71 Å)", "Ca3": "5 Ge (2 at 3.01, 2 at 3.02 and 1 at 3.06 Å), 7 Cu at 3.06 to 3.21 Å and 4 Ca (1 at 3.59, 1 at 3.63 and 2 at 3.71 Å)", "Ca4": "6 Cu at 3.00 to 3.04 Å, 6 Ge at 3.10 to 3.21 Å and 4 Ca (1 at 3.63, 1 at 3.65 and 2 at 3.72 Å)", "Cu1 and Cu2": "3 Ge at 2.51 to 2.56 Å, 1 Cu at 2.91 Å and 6 Ca at 3.00 to 3.21 Å", "Cu3 and Cu5": "3 Cu at 2.52 to 2.70 Å, 1 Ge at 2.58 to 2.62 Å and 6 Ca at 2.90 to 3.25 Å", "Cu4": "2 Ge at 2.47 Å, 2 Cu at 2.65 and 2.70 Å and 6 Ca at 2.97 to 3.22 Å", "Ge1": "4 Cu (2 at 2.47, 1 at 2.52 and 1 at 2.62 Å) and 6 Ca at 3.02 to 3.19 Å", "Ge2 and Ge3": "3 Cu at 2.51 to 2.58 Å, 1 Ge at 2.69 Å and 6 Ca at 3.01 to 3.22 Å"}, "lowest_mixture_of_other_formulas": [{"formula": "CaCuGe", "space_group": "Pnma", "share_of_atoms": 0.625, "formation_energy_eV_per_atom": -0.515, "structure_is_from": "the Materials Project"}, {"formula": "CaCu5", "space_group": "P6/mmm", "share_of_atoms": 0.25, "formation_energy_eV_per_atom": -0.115, "structure_is_from": "the Materials Project"}, {"formula": "Ca2Ge", "space_group": "Pnma", "share_of_atoms": 0.125, "formation_energy_eV_per_atom": -0.723, "structure_is_from": "the Materials Project"}], "energy_above_that_mixture_meV_per_atom": 46}, "notes_on_the_results": {"notes": ["The relaxed crystal is itself among the listed phases, one built by analogy with a form of Ca₄Au₅Ge₃.", "No lower state came from starting with parallel spins."]}, "run_times": {"relaxation_and_ground_state": ["The learned potential PET-MAD, first guess at the structure, which DFT may not use (12 atoms): 13 s on 4 vCPUs (Intel Xeon).", "r²SCAN single point, 2 runs (12 atoms): 30 s (160 k-points, light settings) and 39 s (48 k-points, spin-polarised) on 4 vCPUs (AMD EPYC).", "r²SCAN single point, 3 runs (12 atoms): from 14 s (384 k-points) to 17 s (160 k-points, spin-polarised, light settings) on 16 vCPUs (AMD EPYC), summing to 45 s.", "r²SCAN relaxation (12 atoms, 180 k-points, 5 steps): 28 s on 16 vCPUs (AMD EPYC).", "r²SCAN single point with band energies (12 atoms, 192 k-points, bands at 282 k-points): 33 s on 16 vCPUs (AMD EPYC).", "Together these used 34 vCPU-minutes."]}}